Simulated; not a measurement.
{"formula": "RhPS", "space_group": "Pca2_1", "property": "Pockels effect", "method": {"name": "r²SCAN perturbation theory for χ⁽²⁾, the Raman tensors, the Born charges and the vibrations at Γ, in a clamped cell at 0 K and at low optical frequency", "program": "The DFT code, with our own scripts for combining those by Veithen, Gonze and Ghosez's formula", "known_error": "In our tests on ten bulk crystals with gaps over 1.5 eV in r²SCAN, a main entry was typically 16% from the measured one and 0.6 to 1.3 times it, but three or four times off against films of AlN and GaN, and other entries were rougher."}, "notes": ["r is in Voigt's notation, with x, y and z along a, b and c. Symmetry gives the entries that aren't listed, and all change sign in the inverted crystal.", "Each largest value is over all polarisations of the light and directions of the field. The field's sense, which isn't given, is the one that makes r positive, and its parts' signs follow that.", "A field E changes the refractive index n by −n³rE/2.", "The remaining notes are on the crystal's structure and ground state.", "The gap in r²SCAN is typically 20 to 30% too narrow, by our tests."], "structure": {"cell": {"a": 5.661, "b": 5.698, "c": 5.641}, "sites": [["Rh", "4a", 0.0091, 0.2408, 0], ["P", "4a", 0.1094, 0.1342, 0.387], ["S", "4a", 0.1096, 0.6431, 0.1043]], "relaxed_in": "r²SCAN", "starting_structure": "a calculated one from the Open Quantum Materials Database"}, "values": {"largest_r_pm_per_V": 0.82, "largest_n3r_pm_per_V": 48.9, "largest_n3r_over_the_permittivity_along_the_field_pm_per_V": 2.64, "of_the_largest_r": {"light_polarised": "along c", "field": "along c", "electrons_part_pm_per_V": 0.45, "ions_part_pm_per_V": 0.37, "clamped_permittivity_along_the_field": 18.5, "vibrations_that_give_most": [{"frequency_cm-1": 434, "part_pm_per_V": 0.19, "kinetic_energy": "51% on P and 49% on S"}, {"frequency_cm-1": 382, "part_pm_per_V": 0.19, "kinetic_energy": "80% on P and 19% on Rh"}]}, "r_pm_per_V": {"r33": -0.82, "r23": 0.35, "r13": 0.32, "r51": 0.27, "r42": 0.13}, "electrons_parts_pm_per_V": {"r33": -0.45, "r23": 0.18, "r13": 0.33, "r51": 0.33, "r42": 0.18}, "ions_parts_pm_per_V": {"r33": -0.37, "r23": 0.17, "r13": -0.01, "r51": -0.06, "r42": -0.05}, "refractive_indices_for_light_polarised": {"along a": 3.902, "along b": 3.887, "along c": 3.904}}, "ground_state": {"method": "r²SCAN", "program": "dft", "energy_above_hull_meV_per_atom": 0, "magnetic_order": "none"}, "notes_on_the_results": {"notes": ["The electrons' response keeps r²SCAN's own gap, which is about 1.9 eV on its k-mesh, though a mesh can miss the band edges. The cell is clamped, as above its acoustic resonances, so the part that a piezoelectric strain adds is left out.", "The product n³r is largest for about the same light and field as r.", "The ratio of n³r to the clamped permittivity along the field is largest for about the same light and field as r."]}, "run_times": {"this_property": ["r²SCAN DFPT Raman tensors and χ⁽²⁾ with their ground state (12 atoms, 4×4×4 k-mesh, 6×6×6 k-mesh for the density and further k-points of its own for the field's response): 3.7 min on 16 vCPUs (AMD EPYC).", "r²SCAN DFPT Γ-point phonons, permittivity and Born charges with their ground state (12 atoms, 96 k-points, further k-points of its own for the field's response): 50 s on 16 vCPUs (AMD EPYC).", "Together these used 72 vCPU-minutes."]}}